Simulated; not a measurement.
{"title": "Zn dissolved in W₂C", "series": ["Guests in W₂C, between the sites", "Guests in W₂C, on the C site", "Guests in W₂C, on the W site", "Zn in conducting carbides, between the sites", "Zn in conducting carbides, on a metal's site", "Zn in conducting carbides, on a non-metal's site"], "method": "Plane-wave PAW DFT in our DFT code, in a neutral periodic cell of the ideal crystal, of fixed size, at 0 K, with no zero-point energy or spin–orbit coupling. The learned potential PET-OMat-S 1.0 proposed starting structures, and gives none of the values. r²SCAN relaxed them with quicker settings: a 2×2×2 k-mesh, a smearing of 0.2 eV, coarser grids, larger cores for a host's late metals, and plane waves that fade out around 390 eV. r²SCAN's energies are single points at those structures, on a 6×6×6 mesh (interpolated from a coarser one) with that cutoff at 390 eV and a search for lower electronic and magnetic states, and are extrapolated from a smearing of 0.1 eV to none. PBEsol, RPBE and optB86b-vdW gave single points on the coarse mesh, with spin only where r²SCAN has moments and with those structures stretched to each one's own lattice, and take r²SCAN's correction for the mesh.", "definitions": "A solution energy is that of putting one guest atom in the crystal, and is positive where that costs energy. The guest comes from hexagonal close-packed Zn. A removed host atom goes to a reservoir at either of two limits. Each is where the host meets that pure element (body-centred cubic W; diamond) or, if that comes first, where the other element's vacancies cost nothing. Each method has its own limits, which are named as in r²SCAN. These are outer bounds, which ignore antisites, the host's other compounds and any that the guest would form. A relaxation volume is by how much the defect would swell the crystal at a fixed shape (which the bulk modulus also assumes), from the cell's pressure. The strain energy is roughly what that swelling would take off the solution energy, and hasn't been taken off. A route's highest saddle includes the making of any vacancy, and so is its activation energy in equilibrium, along its easiest direction. Routes and sites that aren't listed aren't compared, and may be lower.", "known_errors": "These solution energies haven't been checked against measurements. Interstitials' barriers in compounds haven't been checked against measurements. In compounds, activation energies were on average 51% off the measured ones, and 9 of 10 were too high. That misses our mark for the values. In tests, a final mesh 1.6 times as dense moved 9 solution energies by 0.03 eV on average (0.9% of their size, and 0.06 eV at most). Cells of twice the size moved 15 solution energies by 0.05 eV on average (1.4% of their size, and 0.19 eV at most). VASP in our DFT code's place moved 9 solution energies by 0.01 eV on average (0.3% of their size, and 0.03 eV at most).", "host": {"name": "W₂C", "structure": "ε-Fe₂N type, a hexagonal metal with half its octahedral holes filled", "space_group": "P-31m (162)", "r²SCAN lattice constants, Å": [5.226, 5.226, 4.745], "r²SCAN bulk modulus, GPa": 352, "supercell": "108 sites, at least 11.48 Å from their images", "formation energy, eV per atom": {"r²SCAN": -0.03, "PBEsol": -0.08, "RPBE": -0.05, "optB86b-vdW": -0.07}, "r²SCAN mean Bader charges, e": {"W": 0.89, "C": -1.78}, "r²SCAN chemical potentials, in eV from the pure elements'": {"W-rich": {"W": 0.0, "C": -0.08}, "C-rich": {"W": -0.04, "C": 0.0}}}, "sites": {"on the W site": {"solution energy, eV": {"against pure W": {"r²SCAN": 1.14, "PBEsol": 1.37, "RPBE": 1.28, "optB86b-vdW": 1.31}, "W-rich": {"r²SCAN": 1.14, "PBEsol": 1.36, "RPBE": 1.25, "optB86b-vdW": 1.29}, "C-rich": {"r²SCAN": 1.1, "PBEsol": 1.25, "RPBE": 1.2, "optB86b-vdW": 1.21}}, "agreement": "r²SCAN, PBEsol, RPBE and optB86b-vdW put its value against pure W from 1.14 to 1.37 eV, a spread of 20% of r²SCAN's value.", "in r²SCAN": {"guest's nearest atoms' distances, Å": {"C": [2.16, 2.17, 2.17], "W": [2.71, 2.79, 2.79]}, "guest's Bader charge, e": 0.6, "guest's Bader volume, Å³": 10.6, "guest's moment, μB": 0.0, "relaxation volume, Å³": -0.1, "those distances in the perfect crystal, Å": {"C": [2.1, 2.12, 2.12]}, "guest's distance from the site, Å": 0.33, "largest move of a host atom, Å": 0.11, "strain energy of the fixed cell, eV": 0.0, "atoms around the guest (x y z from it, Å)": "C -0.99 -1.71 0.88; C 1.63 -0.21 -1.42; C -0.99 1.31 -1.42; W 0.81 1.40 2.17; W 0.71 -1.70 2.10; W -1.83 -0.24 2.10; W 2.52 1.29 -0.25; W -0.14 2.83 -0.25; W 0.76 1.32 -2.60; W 2.55 -1.70 -0.27; W -2.75 1.35 -0.27; W 0.83 -1.67 -2.67; W -1.86 -0.12 -2.67; W -0.10 -3.26 -0.20; W -2.77 -1.72 -0.20; C 1.64 2.84 0.89"}}, "on the C site": {"solution energy, eV": {"against pure C": {"r²SCAN": 4.32, "PBEsol": 4.35, "RPBE": 4.43, "optB86b-vdW": 4.18}, "W-rich": {"r²SCAN": 4.24, "PBEsol": 4.14, "RPBE": 4.33, "optB86b-vdW": 4.02}, "C-rich": {"r²SCAN": 4.32, "PBEsol": 4.35, "RPBE": 4.43, "optB86b-vdW": 4.18}}, "agreement": "r²SCAN, PBEsol, RPBE and optB86b-vdW put its value against pure C from 4.18 to 4.43 eV, a spread of 6% of r²SCAN's value.", "in r²SCAN": {"guest's nearest atoms' distances, Å": {"C": [2.16], "W": [2.41, 2.41, 2.41, 2.43, 2.43, 2.43]}, "guest's Bader charge, e": -0.26, "guest's Bader volume, Å³": 11.3, "guest's moment, μB": 0.0, "relaxation volume, Å³": 7.5, "those distances in the perfect crystal, Å": {"W": [2.1, 2.1, 2.1, 2.1, 2.1, 2.1]}, "guest's distance from the site, Å": 2.44, "largest move of a host atom, Å": 0.36, "strain energy of the fixed cell, eV": 0.05, "atoms around the guest (x y z from it, Å)": "C 0.00 0.00 -2.16; W 0.97 -1.67 1.44; W -1.93 0.00 1.44; W 0.97 1.67 1.44; W 2.05 0.00 -1.30; W -1.02 -1.78 -1.30; W -1.03 1.77 -1.30; C 0.00 3.01 0.08; C 2.61 1.50 0.08; C 2.61 -1.50 0.08; C -2.61 1.51 0.08; C 0.00 -3.01 0.08; C -2.61 -1.51 0.08", "each Wyckoff site's energy over the lowest, with the quicker settings, eV": [["1a", 0.0], ["2d", 0.89]]}}, "added, as an interstitial": {"solution energy, eV": {"r²SCAN": 4.24, "PBEsol": 4.12, "RPBE": 4.36, "optB86b-vdW": 4.02}, "agreement": "r²SCAN, PBEsol, RPBE and optB86b-vdW put it from 4.02 to 4.36 eV, a spread of 8% of r²SCAN's value.", "in r²SCAN": {"form": "The guest lies off the sites, 2.11 Å from the nearest.", "guest's nearest atoms' distances, Å": {"C": [2.27, 2.27], "W": [2.44, 2.44, 2.44, 2.44, 2.44, 2.44]}, "guest's Bader charge, e": -0.09, "guest's Bader volume, Å³": 10.7, "guest's moment, μB": 0.0, "relaxation volume, Å³": 11.6, "atoms around the guest (x y z from it, Å)": "C 0.00 0.00 2.27; C 0.00 0.00 -2.27; W -1.01 1.75 -1.36; W -1.01 -1.75 -1.36; W 2.02 0.00 -1.36; W -2.02 0.00 1.36; W 1.01 -1.75 1.36; W 1.01 1.75 1.36; C -2.61 -1.51 0.00; C 0.00 -3.02 0.00; C -2.61 1.51 0.00; C 0.00 3.02 0.00; C 2.61 1.51 0.00; C 2.61 -1.51 0.00", "strain energy of the fixed cell, eV": 0.11}}}, "compared": {"W-rich": {"lowest of these sites": {"r²SCAN": "W site", "PBEsol": "W site", "RPBE": "W site", "optB86b-vdW": "W site"}, "each route's highest saddle over the guest on its lowest site, eV": {"as an interstitial": {"r²SCAN": 4.71, "PBEsol": 4.45, "RPBE": 4.63, "optB86b-vdW": 4.33}, "by W vacancies": {"r²SCAN": 4.14, "PBEsol": 4.57, "RPBE": 4.08, "optB86b-vdW": 4.33}}, "lowest of these routes": {"r²SCAN": "by W vacancies", "PBEsol": "as an interstitial", "RPBE": "by W vacancies", "optB86b-vdW": "by W vacancies"}}, "C-rich": {"lowest of these sites": {"r²SCAN": "W site", "PBEsol": "W site", "RPBE": "W site", "optB86b-vdW": "W site"}, "each route's highest saddle over the guest on its lowest site, eV": {"as an interstitial": {"r²SCAN": 4.75, "PBEsol": 4.56, "RPBE": 4.68, "optB86b-vdW": 4.41}, "by W vacancies": {"r²SCAN": 4.1, "PBEsol": 4.47, "RPBE": 4.02, "optB86b-vdW": 4.25}}, "lowest of these routes": {"r²SCAN": "by W vacancies", "PBEsol": "by W vacancies", "RPBE": "by W vacancies", "optB86b-vdW": "by W vacancies"}}}, "run_times": ["r²SCAN relaxation of the perfect supercell, in our DFT code (108 atoms): 67 s on 16 vCPUs (AMD EPYC).", "r²SCAN single points at the full cutoff, on the fine mesh with a search for lower electronic states, and on the coarse mesh, in our DFT code (108 atoms): 390 s on 32 vCPUs (AMD EPYC).", "single points in PBEsol, RPBE, optB86b-vdW, in our DFT code (108 atoms): 149 s on 8 vCPUs (AMD EPYC).", "relaxations of a reference crystal or molecule in each functional, in our DFT code, 8 runs (1 to 9 atoms): 4 to 70 s each on 8 vCPUs (AMD EPYC).", "a search for single sites' forms with the learned potential PET-OMat-S 1.0, which only proposes structures, 2 runs (108 atoms): 47 to 170 s each on 4 vCPUs (Intel Xeon).", "r²SCAN relaxations of one site, in our DFT code, 2 runs (108 atoms): 148 to 544 s each on 8 vCPUs (AMD EPYC 9755, Intel Xeon 6975P-C).", "r²SCAN single points at the full cutoff, on the fine mesh with a search for lower electronic states, and on the coarse mesh, in our DFT code, 5 runs (108 to 109 atoms): 28 to 30 s each on one H100.", "single points in PBEsol, RPBE, optB86b-vdW, in our DFT code, 3 runs (108 to 109 atoms): 10 to 19 s each on one H100.", "a search for forms and paths with the learned potential PET-OMat-S 1.0, which only proposes structures (109 atoms): 2,098 s on 8 vCPUs (AMD EPYC).", "a stretch of the search for the lowest path, which is many r²SCAN relaxations and elastic bands, in our DFT code (109 atoms): 177 s on one H100."]}